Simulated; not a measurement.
{"formula": "La2RhPt9", "space_group": "Cmmm", "property": "electric field gradients and quadrupole couplings", "method": {"name": "r²SCAN", "program": "dft", "known_error": "These runs use's own PAW data, which differ from the ground state's."}, "notes": ["The gradients are for atoms at rest. Vzz is the tensor's principal value of largest size. A coupling is the size of eQVzz/h, for the isotope's tabulated quadrupole moment Q (Stone, IAEA, INDC(NDS)-0833, 2021). A site's number counts its element's sites in the structure's order.", "Spin–orbit coupling is left out, which can move the gradients at and beside Pt. In our tests it moved some heavy elements' by next to nothing, and Bi's in Bi₂Se₃ by over half."], "caution": "Some of these results are doubtful; see the notes after them.", "structure": {"cell": {"a": 5.423, "b": 9.35, "c": 8.77}, "sites": [["La", "4k", 0, 0, 0.2473], ["Rh", "2b", 0.5, 0, 0], ["Pt", "2c", 0.5, 0, 0.5], ["Pt", "4e", 0.25, 0.25, 0], ["Pt", "4f", 0.25, 0.25, 0.5], ["Pt", "8n", 0, 0.3353, 0.2485]], "relaxed_in": "r²SCAN", "starting_structure": "a guess, made by putting other elements into another crystal's structure, and relaxing or resizing it with learned potentials"}, "values": {"sites": {"La": {"Vzz_1e21_V_per_m2": 14.6, "asymmetry": 0.07, "isotope": "139La", "quadrupole_coupling_size_MHz": 72.6, "highest_NQR_line_MHz": 15.6}, "Rh": {"Vzz_1e21_V_per_m2": -2.9, "asymmetry": 0.37}, "Pt1": {"Vzz_1e21_V_per_m2": 17.7, "asymmetry": 0.9, "Vzz_axis": "along a"}, "Pt2": {"Vzz_1e21_V_per_m2": 17.8, "asymmetry": 0.89, "Vzz_axis": "at 88° to its shortest bond (to Pt)"}, "Pt3": {"Vzz_1e21_V_per_m2": 18.1, "asymmetry": 0.99}, "Pt4": {"Vzz_1e21_V_per_m2": -16.7, "asymmetry": 0.05, "Vzz_axis": "along c"}}}, "ground_state": {"method": "r²SCAN", "program": "dft", "energy_above_hull_meV_per_atom": 0, "magnetic_order": "none"}, "notes_on_the_results": {"notes": ["By Löwdin's projections in the DFT code, Pt1's d orbitals hold 8.94 electrons, and dxy + dx²−y² − (dxz + dyz)/2 − dz² is −0.19, with z along the axis of Vzz; Pt2's d orbitals hold 8.91 electrons, and dxy + dx²−y² − (dxz + dyz)/2 − dz² is −0.19, with z along the axis of Vzz; Pt3's d orbitals hold 8.95 electrons, and dxy + dx²−y² − (dxz + dyz)/2 − dz² is −0.17, with z along the axis of Vzz. These counts move charge from anions to cations, so they compare only between sites with like neighbours, and to about 0.03 electron. A positive imbalance makes Vzz more positive, but uneven p orbitals, which aren't counted, often outweigh it.", "The gradient at Pt1, Pt2, Pt3 and Pt4 is what is left of large parts that cancel.", "At La and Rh, a coarser mesh of k-points may change the gradient by up to a quarter, or by 0.04 × 10²¹ V/m² where it is small.", "We haven't compared a gradient at Pt1, Pt2, Pt3 and Pt4 with measurement, so the known error doesn't cover it.", "Where the asymmetry is near 1, Vzz's sign and axis say little."]}, "run_times": {"this_property": ["r²SCAN single point with electric field gradients (12 atoms, 1,008 k-points): 2.4 min on 4 vCPUs (Intel Xeon).", "r²SCAN single point with electric field gradients on a coarser k-mesh as a check (12 atoms, 500 k-points): 2.0 min on 4 vCPUs (Intel Xeon).", "r²SCAN single point (12 atoms, 500 k-points): 21 s on 16 vCPUs (AMD EPYC).", "Together these used 23 vCPU-minutes."]}}